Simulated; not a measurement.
{"property": "binding energies and charge levels of a defect pair", "host": "wurtzite ZnO", "formula": "ZnO", "space_group": "P6_3mc", "defect": "Cl on a site of O next to N on a site of O", "symbol": "Cl_O–N_O", "method": "The defects' values and the gaps are calculated by DFT, and not measured. The main ones are the hybrid HSE06's, with PBE0's and r²SCAN's beside them where those were obtained. The program is the DFT code, a plane-wave PAW code, at 420 eV, with one mean-value k-point in each supercell. In every functional the cell is held at r²SCAN's lattice, and the host's sites and the distances between them are r²SCAN's. At each charge r²SCAN relaxed many starts in the small cell (sites, bonds made or broken, spins and random moves), and the best of those in the main cell. HSE06 then relaxed the best few at the charges that might be stable, with further starts where a carrier might settle on one atom. PBE0, whose gap is wider, relaxed HSE06's lowest states again. Charged cells have Kumagai and Oba's correction (Phys. Rev. B 89, 195205), by our own code, with the static permittivity. Band edges are the perfect crystal's in the same functional, a hybrid's from a coarse mesh plus r²SCAN's change to a fine one, and they aren't shifted to the measured gap. As a check of the size, r²SCAN's lowest structures were relaxed again in the large cell. There is no spin–orbit coupling, dispersion term or vibrational energy. Each run's spin is collinear and fixed. Open shells with no net spin were tried only on dangling bonds in a covalent crystal, or where some moments had turned over by themselves. Holes on separate anions were mostly tried only with parallel spins, so their net spin is undecided.", "known_error": "Against 60 measured levels of pairs, most of them in Si and none a deep one in an oxide, this method's HSE06 missed by 0.09 eV on average and by at most 0.42, so close levels or spins may be in the wrong order, and 14 of the 60 came out metastable or at or beyond a band's edge. Against 18 measured binding energies HSE06 missed by 0.21 eV on average and by at most 0.74, nearly always binding too strongly. Other functionals' values weren't checked against measurements. Levels in wide-gap oxides and nitrides are probably less sure, since they move with the share of exact exchange. The large cell moved about 95% of r²SCAN's levels and bindings by 0.09 eV or less, though it tends to move a layered host's further. Searching 61 defects again, with three times the random moves, found a lower state in HSE06 for 5 of them, by 0.2 to 0.5 eV, and at 7 of 183 stable charges.", "definitions": "The two parts are nearest neighbours of their kinds of site, and an interstitial lies beside its partner or on an atom beside it. A binding energy is the separate parts' energy less the pair's, so it's positive where they attract. At a fixed charge the parts share it in the cheapest way that their counted states allow, which may leave a hole (h⁺) or an electron (e⁻) to the crystal. At a given Fermi level each has its own stable charge, and electrons come and go at that level. A neutral defect is the lowest of its neutral state and its charged ones with their carriers given to the crystal, at the band's edge or self-trapped. Each charge has the lowest sites, shape and spin that were found for it, so a level may join states on unlike sites. Levels are thermodynamic. Stable charges, structures and unlabelled values are HSE06's. A level at or just beyond an edge is of a localised state, and may lie inside the real gap, above all where HSE06's is too narrow. Another functional's values are for the same charges, from its own valence band, and may lie outside its own gap. They're left out where no such state was obtained in it, or its lowest isn't counted. A state isn't counted if a carrier has over 30% of its weight spread on the far half of the atoms, so shallow, hydrogen-like levels are missing, and such a donor or acceptor shows as charged across the gap. Nor is one in which the host breaks down at an extreme charge, by joining its anions with more holes than the parts bring or by further atoms leaving their sites, though most that have a milder charge's shape do count, as do most pairs with v_O at +2. Such states weren't searched in full. A state's energy is its cell's less the perfect cell's, with its electrons exchanged at the valence band's top and no reservoir for its atoms. Its nearest atoms are in Å from its middle. An atom's moment is the spin in its share of the cell, which can be a neighbour's dangling bond's. A small v is a vacancy.", "notes_with_values_in_HSE06_unless_they_name_another_method": ["Some of these results are doubtful; see the notes after them."], "band_gap_eV": {"HSE06": 2.53, "PBE0": 3.21, "r2SCAN": 1.24}, "binding_energies": {"at_fixed_charge": [{"reaction": "Cl_O(+1) + N_O(0) → Cl_O–N_O(+1)", "binding_eV": {"HSE06": 0.15, "PBE0": 0.16, "r2SCAN": 0.09, "r2SCAN_in_the_large_cell": 0.08}}, {"reaction": "Cl_O(+1) + N_O(-1) → Cl_O–N_O(0)", "binding_eV": {"HSE06": 0.49, "PBE0": 0.49, "r2SCAN": 0.46, "r2SCAN_in_the_large_cell": 0.45}}], "by_fermi_level_in_HSE06": [{"fermi_level": "the valence band's top", "reaction": "Cl_O(+1) + N_O(+3) + 3 e⁻ → Cl_O–N_O(+1)", "binding_eV": {"HSE06": -1.32}}, {"fermi_level": "mid-gap", "reaction": "Cl_O(+1) + N_O(0) + e⁻ → Cl_O–N_O(0)", "binding_eV": {"HSE06": 0.36}}, {"fermi_level": "the conduction band's bottom", "reaction": "Cl_O(+1) + N_O(-1) → Cl_O–N_O(0)", "binding_eV": {"HSE06": 0.49}}], "between_neutral_defects_in_HSE06": {"binding_eV": {"HSE06": 1.63}, "with_their_carriers_in_the_crystal": ["Cl_O(+1)"]}, "further_apart_in_r2SCAN": {"charge": 0, "about": "Some pairings beyond nearest neighbours, on the nearest pair's kinds of site, each relaxed once at its spin, with no search. A negative energy means that it's bound more strongly.", "pairings": [{"sites_apart_Å": 4.56, "energy_above_the_nearest_pair_eV": {"r2SCAN": 0.11}}, {"sites_apart_Å": 4.56, "energy_above_the_nearest_pair_eV": {"r2SCAN": 0.12}}]}}, "stable_charges_in_HSE06": [1, 0], "charge_transition_levels": [{"transition": "(+1/0)", "above_valence_band_eV": {"HSE06": 1.06, "PBE0": 1.43, "r2SCAN": 0.27, "r2SCAN_in_the_large_cell": 0.27}, "below_conduction_band_in_HSE06_eV": 1.48}], "parts_alone": {"Cl_O": {"stable_charges_in_HSE06": [1], "charge_transition_levels": []}, "N_O": {"stable_charges_in_HSE06": [3, 0, -1], "charge_transition_levels": [{"transition": "(+3/0)", "above_valence_band_eV": {"HSE06": 0.49, "PBE0": 0.86, "r2SCAN": -0.55, "r2SCAN_in_the_large_cell": -0.56}, "below_conduction_band_in_HSE06_eV": 2.04}, {"transition": "(0/-1)", "above_valence_band_eV": {"HSE06": 1.39, "PBE0": 1.76, "r2SCAN": 0.65, "r2SCAN_in_the_large_cell": 0.64}, "below_conduction_band_in_HSE06_eV": 1.14}], "levels_of_metastable_charges_between": [{"transition": "(+3/+2)", "above_valence_band_eV": {"HSE06": 0.79, "PBE0": 1.16}, "below_conduction_band_in_HSE06_eV": 1.74}, {"transition": "(+2/+1)", "above_valence_band_eV": {"HSE06": 0.33, "PBE0": 0.7}, "below_conduction_band_in_HSE06_eV": 2.2}, {"transition": "(+1/0)", "above_valence_band_eV": {"HSE06": 0.35, "PBE0": 0.72, "r2SCAN": -0.1, "r2SCAN_in_the_large_cell": -0.1}, "below_conduction_band_in_HSE06_eV": 2.18}]}}, "states": [{"method": "HSE06", "charge": 6, "stable_for_fermi_levels_eV": null, "net_spin_μB": 0, "structure": "One O lies between the sites, with 1 N at 1.25 Å, 2 Zn at 2.03 to 2.22 Å and 1 O at 2.07 Å. One Cl lies 0.31 Å from a 4-fold site of O, with 4 Zn at 2.40 to 2.45 Å and 1 O at 2.90 Å. One N lies between the sites, with 2 O at 1.23 to 1.25 Å and 1 Zn at 2.16 Å. A 4-fold site of O is empty, 2.37 Å from the O, 2.93 Å from the Cl and 2.17 Å from the N. A 4-fold site of O is empty, 1.30 Å from the O, 2.97 Å from the Cl and 2.54 Å from the N. The two empty sites are 3.24 Å apart. Of the host's other atoms, these have drawn together: Zn–O from 3.23 to 1.97 Å. Of the host's other atoms, these have drawn apart: Zn–O from 1.98 to 2.97 Å, Zn–O from 1.97 to 2.67 Å and O–Zn from 1.98 to 2.61 Å.", "energy_eV": {"HSE06": -328.632}, "of_which_Kumagai_Oba_correction_eV": 6.391}, {"method": "HSE06", "charge": 5, "stable_for_fermi_levels_eV": null, "net_spin_μB": 1, "structure": "One O lies between the sites, with 1 N at 1.33 Å, 2 Zn at 1.92 to 2.07 Å and 1 O at 2.16 Å. One Cl lies on a 4-fold site of O, with 4 Zn at 2.37 to 2.55 Å and 1 O at 2.94 Å. One N lies between the sites, with 2 O at 1.33 to 1.34 Å and 1 Zn at 2.00 Å. A 4-fold site of O is empty, 2.43 Å from the O, 2.97 Å from the Cl and 2.05 Å from the N. A 4-fold site of O is empty, 1.16 Å from the O, 3.02 Å from the Cl and 2.48 Å from the N. The two empty sites are 3.24 Å apart. Of the host's other atoms, these have drawn together: Zn–O from 3.23 to 2.04 Å. Of the host's other atoms, these have drawn apart: Zn–O from 1.98 to 2.76 Å and Zn–O from 1.97 to 2.57 Å. Its largest moments, in μB, are 0.59 on N, 0.17 on O and 0.16 on O.", "energy_eV": {"HSE06": -329.336}, "of_which_Kumagai_Oba_correction_eV": 4.54}, {"method": "HSE06", "charge": 4, "stable_for_fermi_levels_eV": null, "net_spin_μB": 2, "structure": "One Cl lies on a 4-fold site of O, with 4 Zn at 2.37 to 2.42 Å. One N lies between the sites, with 1 O at 1.25 Å and 2 Zn at 2.11 to 2.31 Å. One O lies between the sites, with 1 N at 1.25 Å, 3 Zn at 2.19 to 2.43 Å and 1 O at 2.82 Å. A 4-fold site of O is empty, 4.42 Å from the Cl, 1.10 Å from the N and 2.34 Å from the O. A 4-fold site of O is empty, 3.04 Å from the Cl, 2.18 Å from the N and 1.01 Å from the O. The two empty sites are 3.24 Å apart. Its largest moments, in μB, are 1.13 on N and 0.59 on O.", "energy_eV": {"HSE06": -330.041}, "of_which_Kumagai_Oba_correction_eV": 3.065}, {"method": "HSE06", "charge": 3, "stable_for_fermi_levels_eV": null, "net_spin_μB": 1, "structure": "One Cl lies on a 4-fold site of O, with 4 Zn at 2.36 to 2.45 Å. One N lies between the sites, with 1 O at 1.37 Å and 2 Zn at 1.93 to 2.00 Å. A 4-fold site of O is empty, 3.06 Å from the Cl and 1.08 Å from the N. Those two atoms are 3.22 Å apart. Of the host's other atoms, these have drawn apart: Zn–O from 1.97 to 3.25 Å. Its largest moments, in μB, are 0.64 on N and 0.21 on O.", "energy_eV": {"HSE06": -330.011}, "of_which_Kumagai_Oba_correction_eV": 1.773}, {"method": "HSE06", "charge": 2, "stable_for_fermi_levels_eV": null, "net_spin_μB": 2, "structure": "One N lies on a 4-fold site of O, with 4 Zn at 1.98 to 2.27 Å. One Cl lies on a 4-fold site of O, with 4 Zn at 2.37 to 2.47 Å. Those two atoms are 3.11 Å apart. Its largest moments, in μB, are 1.43 on N.", "energy_eV": {"HSE06": -330.059}, "of_which_Kumagai_Oba_correction_eV": 0.835}, {"method": "HSE06", "charge": 1, "stable_for_fermi_levels_eV": [0.0, 1.06], "net_spin_μB": 1, "structure": "One Cl lies on a 4-fold site of O, with 4 Zn at 2.37 to 2.47 Å. One N lies on a 4-fold site of O, with 4 Zn at 1.95 to 2.13 Å. Those two atoms are 3.13 Å apart. Its largest moments, in μB, are 0.75 on N.", "energy_eV": {"HSE06": -330.099}, "of_which_Kumagai_Oba_correction_eV": 0.247, "nearest_atoms": ["Cl -0.83 0.48 1.24", "N 0.83 -0.48 -1.24", "Zn -0.86 0.50 -1.23", "Zn 2.41 0.49 -0.63", "Zn 0.79 -2.34 -0.64", "Zn 0.76 -0.45 -3.37", "Zn -2.75 -0.62 2.09", "Zn 1.09 -0.64 2.09", "Zn -0.85 2.70 2.10"], "next_state_found": {"method": "HSE06", "higher_by_eV": {"HSE06": 0.05}, "net_spin_μB": 1, "structure": "One Cl lies on a 4-fold site of O, with 4 Zn at 2.38 to 2.41 Å. One N lies on a 4-fold site of O, with 4 Zn at 1.94 to 2.09 Å. Those two atoms are 3.17 Å apart. Its largest moments, in μB, are 0.73 on N."}}, {"method": "HSE06", "charge": 0, "stable_for_fermi_levels_eV": [1.06, 2.53], "net_spin_μB": 0, "structure": "One Cl lies on a 4-fold site of O, with 4 Zn at 2.34 to 2.43 Å. One N lies on a 4-fold site of O, with 4 Zn at 1.87 to 1.92 Å. Those two atoms are 3.36 Å apart.", "energy_eV": {"HSE06": -329.044}, "of_which_Kumagai_Oba_correction_eV": 0, "nearest_atoms": ["Cl 0.83 -1.46 -0.02", "N -0.83 1.46 0.02", "Zn -1.12 -0.23 0.76", "Zn 0.76 2.31 0.64", "Zn -0.81 1.41 -1.90", "Zn -2.40 2.37 0.63", "Zn 0.81 -3.66 0.78", "Zn 2.72 -0.27 0.76", "Zn 0.80 -1.39 -2.41"], "next_state_found": {"method": "HSE06", "higher_by_eV": {"HSE06": 0.04}, "net_spin_μB": 0, "structure": "One Cl lies on a 4-fold site of O, with 4 Zn at 2.35 to 2.45 Å. One N lies on a 4-fold site of O, with 4 Zn at 1.88 to 1.93 Å. Those two atoms are 3.32 Å apart."}}], "search": {"charges_tried": [-2, -1, 0, 1, 2, 3, 4, 5, 6], "r2SCAN_relaxations_in_the_small_cell": 518, "r2SCAN_relaxations_in_the_main_cell": 52, "HSE06_relaxations": 27}, "host_crystal": {"lattice": "relaxed in r²SCAN", "primitive_cell_Å": ["3.2351 0.0000 0.0000", "-1.6176 2.8017 0.0000", "0.0000 0.0000 5.2112"], "atoms_Å": ["Zn 0.0000 1.8678 5.2096", "Zn 1.6176 0.9339 2.6040", "O 0.0000 1.8678 1.9767", "O 1.6176 0.9339 4.5823"], "static_permittivity_in_r2SCAN_xx_yy_zz": [8.8, 8.8, 9.7], "supercells": {"small": {"atoms": 72, "nearest_image_Å": 10}, "main": {"atoms": 140, "nearest_image_Å": 12.4, "matrix": [[2, 4, -1], [1, -3, -1], [-4, -3, -1]], "k_point": [0.23, -0.23, 0.25]}, "large": {"atoms": 280, "nearest_image_Å": 16}}}, "notes_on_the_results": {"notes_with_values_in_HSE06_unless_they_name_another_method": ["N_O(+3) has more of the host's atoms off their sites than at -1, so its further carriers may be held by the rearranged host as much as by the defect."]}, "run_times": ["search of many r²SCAN relaxations, four at a time, in the small cell, 12 runs (72 atoms): 287 to 2,174 s each on 16 vCPUs (AMD EPYC, Intel Xeon).", "r²SCAN relaxation, in the main cell, 57 runs: 40 to 319 s each on 8 vCPUs (AMD EPYC).", "HSE06 band edges, in the primitive cell (4 atoms): 8 s on 32 vCPUs (AMD EPYC).", "r²SCAN band edges, in the primitive cell, 2 runs (4 atoms): 5 to 10 s each on 32 vCPUs (AMD EPYC).", "HSE06 relaxation, in the main cell, 28 runs: 5 to 23 s each on one H100.", "r²SCAN relaxation, in the large cell: 57 s on 32 vCPUs (AMD EPYC).", "r²SCAN relaxation, in the large cell, 5 runs: 5 to 11 s each on one H100.", "PBE0 relaxation, in the main cell, 6 runs: 5 to 10 s each on one H100.", "PBE0 band edges, in the primitive cell (4 atoms): 7 s on 32 vCPUs (AMD EPYC)."]}